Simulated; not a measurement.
{"formula": "Pr2AlGe6", "space_group": "C2/m", "property": "electric field gradients and quadrupole couplings", "method": {"name": "r²SCAN", "program": "our DFT code", "known_error": "In our tests on 74 crystals, 83 quadrupole couplings of various elements lay typically 10% from the measured ones, and within 25% four times in five, though small ones can be far off."}, "notes": ["The gradients are for atoms at rest. Vzz is the tensor's principal value of largest size. A coupling is the size of eQVzz/h, for the isotope's tabulated quadrupole moment Q (Stone, IAEA, INDC(NDS)-0833, 2021). A site's number counts its element's sites in the structure's order.", "In our tests on five metals of lanthanides with 4f in the core, each relaxed in both codes, our DFT code's and VASP's gradients at atoms other than the lanthanide and Pt differed by up to a quarter, and small ones and their asymmetries by more.", "Any hyperfine field from the 4f moments of Pr is left out.", "The remaining notes are on the crystal's structure and ground state.", "Pr is calculated as trivalent, with its 4f electrons held in the core, so their moment and levels are left out. Its PAW file is pslibrary's, regenerated with an added f projector that was set by agreement with VASP."], "caution": "Some of these results are doubtful; see the notes after them.", "structure": {"cell": {"a": 8.359, "b": 8.772, "c": 10.779, "beta": 101.61}, "sites": [["Pr", "8j", 0.0867, 0.2475, 0.3361], ["Al", "4i", 0.1994, 0, 0.8054], ["Ge", "4i", 0.0705, 0, 0.1128], ["Ge", "4i", 0.1456, 0, 0.5637], ["Ge", "4i", 0.3624, 0, 0.4195], ["Ge", "4i", 0.489, 0, 0.1134], ["Ge", "8j", 0.2195, 0.2882, 0.8868]], "relaxed_in": "r²SCAN", "starting_structure": "a calculated one from the Materials Project"}, "values": {"sites": {"Pr": {"Vzz_1e21_V_per_m2": null}, "Al": {"Vzz_1e21_V_per_m2": -1.31, "asymmetry": 0.82, "Vzz_axis": "along a", "isotope": "27Al", "quadrupole_coupling_size_MHz": 4.63, "highest_NQR_line_MHz": 1.26}, "Ge1": {"Vzz_1e21_V_per_m2": 3.59, "asymmetry": 0.9, "isotope": "73Ge", "quadrupole_coupling_size_MHz": 17.0, "highest_NQR_line_MHz": 2.64}, "Ge2": {"Vzz_1e21_V_per_m2": -9.46, "asymmetry": 0.94, "isotope": "73Ge", "quadrupole_coupling_size_MHz": 44.8, "highest_NQR_line_MHz": 6.9}, "Ge3": {"Vzz_1e21_V_per_m2": -11.4, "asymmetry": 0.62, "isotope": "73Ge", "quadrupole_coupling_size_MHz": 54.2, "highest_NQR_line_MHz": 8.74}, "Ge4": {"Vzz_1e21_V_per_m2": 3.58, "asymmetry": 0.85, "isotope": "73Ge", "quadrupole_coupling_size_MHz": 17.0, "highest_NQR_line_MHz": 2.65}, "Ge5": {"Vzz_1e21_V_per_m2": -4.55, "asymmetry": 0.34, "isotope": "73Ge", "quadrupole_coupling_size_MHz": 21.6, "highest_NQR_line_MHz": 3.56}}}, "ground_state": {"method": "r²SCAN", "program": "our DFT code", "energy_above_hull_meV_per_atom": 19, "magnetic_order_without_4f_moments": "none"}, "notes_on_the_results": {"notes": ["In 10²¹ V/m², Vzz comes out as +3.4 (asymmetry 0.92) at Pr. That isn't given as a value, since the 4f electrons are frozen as a round shell, which leaves out their own gradient.", "By Löwdin's projections, Al's p orbital along the axis of Vzz holds 0.72 electrons, and the two across it 0.64 each on average. These counts move charge from anions to cations, so they compare only between sites with like neighbours, and to about 0.03 electron. In our tests an imbalance of under 0.2 electron followed the gradient poorly.", "At Ge1, Ge2, Ge3, Ge4 and Ge5, a coarser mesh of k-points may change the gradient by up to a quarter, or by 0.04 × 10²¹ V/m² where it is small.", "Where the asymmetry is near 1, Vzz's sign and axis say little."]}, "run_times": {"this_property": ["Our DFT code, r²SCAN single point with electric field gradients, 2 runs (18 atoms): 26 s (240 k-points) and 52 s (540 k-points) on 16 vCPUs (AMD EPYC).", "Our DFT code, r²SCAN single point (18 atoms, 240 k-points): 37 s on 16 vCPUs (AMD EPYC).", "Together these used 31 vCPU-minutes."]}}